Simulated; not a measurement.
{"formula": "K6Co2O5", "space_group": "P4_2/mnm", "property": "lattice thermal conductivity", "of": {"temperature_K": 300}, "method": {"name": "harmonic phonons by finite displacements in r²SCAN+U", "program": "Our DFT code for the forces and phonopy 4.13 for the interpolation, with our own scripts for the force constants and sums", "known_error": "In our tests of r²SCAN, 11 of 136 crystals with a measured structure had an imaginary mode, and in 7 crystals whose lowest mode was at 20i to 73i cm⁻¹, VASP's lay within 9 cm⁻¹ of it."}, "notes": ["Its magnetic state has less symmetry than its space group, as has any distortion that comes with it, which can split modes, and where it makes two kinds of one named point, the softer is listed.", "The remaining notes are on the crystal's structure and ground state.", "In our tests on oxides, the gap in r²SCAN with a U missed measured ones by 0.5 eV on average, and was about as often too wide as too narrow.", "r²SCAN+U can choose the wrong magnetic order, or give one to a crystal that really has none."], "caution": "Some of these results are doubtful; see the notes after them.", "values": {"conductivity_W_per_m_K": null}, "structure": {"cell": {"a": 6.545, "c": 11.919}, "sites": [["K", "4d", 0, 0.5, 0.25], ["K", "4e", 0, 0, 0.2182], ["K", "4f", 0.3204, 0.3204, 0], ["Co", "4g", 0.2076, 0.7924, 0], ["O", "2a", 0, 0, 0], ["O", "8j", 0.2094, 0.2094, 0.3617]], "relaxed_in": "r²SCAN+U (U = 2.3 eV on Co)", "starting_structure": "a measured one from the Crystallography Open Database"}, "ground_state": {"method": "r²SCAN+U", "program": "our DFT code", "energy_above_hull_meV_per_atom": 0, "magnetic_order": "antiferromagnetic"}, "notes_on_the_results": {"notes": ["No conductivity was calculated, since the Boltzmann equation needs every phonon to be real.", "There are imaginary modes at 7 of the 8 wavevectors that were calculated. The lowest calculated mode is 30i cm⁻¹ at R. It has 70% of its kinetic energy on O and 23% on K, and moves the atoms mostly perpendicular to c. O moves furthest. So the crystal would distort at 0 K, unless zero-point motion prevents it. Heat can make such a structure stable, which harmonic phonons can't show."]}, "run_times": {"this_property": ["Our DFT code, r²SCAN+U single point, 104 runs (spin-polarised): from 44 s (26 atoms, 64 k-points) to 4.1 min (52 atoms, 32 k-points) on 16 vCPUs (AMD EPYC), summing to 4.1 h.", "Our DFT code, PBEsol+U single point, 2 runs (26 atoms, 16 k-points, spin-polarised): 32 to 38 s each on 4 vCPUs (AMD EPYC).", "Our DFT code, PBEsol+U single point (26 atoms, 72 k-points, spin-polarised): 33 s on 16 vCPUs (AMD EPYC).", "Our DFT code, PBEsol+U search for the lowest filling of the orbitals (26 atoms, 8 k-points, spin-polarised, light settings): 1.7 min on 4 vCPUs (AMD EPYC).", "Our DFT code, PBEsol+U relaxation (26 atoms, 16 k-points, spin-polarised, 5 steps): 24 s on 16 vCPUs (AMD EPYC).", "Our DFT code, PBEsol+U single point with band energies, 2 runs (26 atoms, 72 k-points, spin-polarised): 38 s (bands at 15 k-points) and 46 s (bands at 49 k-points) on 16 vCPUs (AMD EPYC).", "Our DFT code, PBEsol+U DFPT permittivity and Born charges with their ground state (26 atoms, 36 k-points, further k-points of its own for the field's response, spin-polarised): 2.6 min on 16 vCPUs (AMD EPYC).", "phonopy, phonon spectrum and thermal properties from given force constants (26 atoms): 5 s on 4 vCPUs (AMD EPYC).", "phonopy, phonon density of states from given force constants (26 atoms): 2 s on 4 vCPUs (AMD EPYC).", "Together these used 67 vCPU-hours."]}}